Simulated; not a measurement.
{"formula": "Zr3FeAu", "space_group": "Fmmm", "property": "Bader charges", "method": {"name": "r²SCAN, with Bader's analysis of the density", "program": "our DFT code", "known_error": "In our tests on over 100 crystals, our DFT code's and VASP's mean charges of an element differed by 0.01 e in the median, and by about 0.3 e at most, in perchlorates, where our DFT code's match a calculation with all the electrons."}, "notes": ["Sites are numbered by element in the order of the structure's list, and are given only where an element's atoms differ by 0.05 e or more.", "A Bader charge is not an oxidation state: in a salt it's usually smaller, and in an alloy it also counts how the atoms share the space.", "Our own script averages the atoms' charges, and gives any maximum of the density on a bond between two like atoms of a non-metal or metalloid to those atoms.", "Electrons between the atoms, as in an electride, count as an atom's unless the density has a maximum there.", "The values leave out spin–orbit coupling.", "The remaining notes are on the crystal's structure and ground state.", "r²SCAN puts the magnetic metals Cr, Fe and Co too low in energy beside many of their compounds, so one that has been made can seem unstable, most of all where that element is among its competing phases."], "caution": "The crystal's structure or ground state is in some doubt; see the notes after the results.", "structure": {"cell": {"a": 5.778, "b": 9.156, "c": 14.964}, "sites": [["Zr", "8i", 0, 0, 0.1947], ["Zr", "16m", 0, 0.1744, 0.3807], ["Fe", "8f", 0.25, 0.25, 0.25], ["Au", "8g", 0.2247, 0, 0]], "relaxed_in": "r²SCAN", "starting_structure": "a calculated one from the Alexandria database"}, "values": {"mean_charges_e": {"Zr": 1.17, "Fe": -1.94, "Au": -1.55}, "charges_of_unlike_sites_e": {"Zr1": 1.35, "Zr2": 1.07}, "mean_basin_volumes_Å3": {"Zr": 16.9, "Fe": 20.1, "Au": 28.2}}, "ground_state": {"method": "r²SCAN", "program": "our DFT code", "energy_above_hull_meV_per_atom": 162, "magnetic_order": "antiferromagnetic", "kind_of_order_is_decided_in_this_method": false}, "notes_on_the_results": {"notes": ["The remaining notes are on the crystal's structure and ground state.", "The magnetic order is undecided, since the lowest states are too close to rank with confidence. DFT often gives a metal weak moments that the real one lacks, so this one's may not be real."]}, "run_times": {"this_property": ["Our DFT code, r²SCAN single point with Bader charges (20 atoms, 252 k-points, spin-polarised): 3.1 min on 16 vCPUs (Intel Xeon)."]}}